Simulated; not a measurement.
{"formula": "LuNi2O4", "space_group": "Fd-3m", "property": "plasma frequency and Fermi velocity", "method": {"name": "r²SCAN+U (U = 2.4 eV on Ni)", "program": "The DFT code and BoltzTraP2 26.3.1", "known_error": "In our tests on 28 metals, its plasma frequencies missed the measured ones by 13% in the median and were mostly too high, most of all in the magnets Fe and FeSn, at 1.7 and 2.6 times the measured."}, "notes": ["BoltzTraP2 interpolated the bands from 56 irreducible k-points. The sums over the Fermi surface are at 300 K, without spin–orbit coupling. The plasma frequency is Drude's, unscreened. All electrons are taken to have one mean free path λ, which isn't calculated. Correlations that make electrons heavier are left out.", "These figures depend on the U, and this method can leave a real Mott insulator metallic.", "These are the figures of the magnetic order that is given, and can change much with that order.", "The remaining notes are on the crystal's structure and ground state.", "r²SCAN+U can choose the wrong magnetic order, or give one to a crystal that really has none."], "caution": "The crystal's structure or ground state is in some doubt; see the notes after the results.", "values": {"plasma_frequency_eV": 1.65, "rms_fermi_velocity_1e5_m_per_s": 1.48, "resistivity_times_mean_free_path_1e-16_ohm_m2": 30.4, "spin_polarisation_of_current_percent": 100}, "structure": {"origin_choice": 2, "cell": {"a": 8.598}, "sites": [["Lu", "8a", 0.125, 0.125, 0.125], ["Ni", "16d", 0.5, 0.5, 0.5], ["O", "32e", 0.2644, 0.2644, 0.2644]], "relaxed_in": "r²SCAN+U (U = 2.4 eV on Ni)", "starting_structure": "a calculated one from the Open Quantum Materials Database"}, "ground_state": {"method": "r²SCAN+U", "program": "dft", "energy_above_hull_meV_per_atom": 154, "magnetic_order": "ferromagnetic"}, "notes_on_the_results": {"notes": ["The mean plasma frequency is 1.65 eV for the majority spin and 0.00 eV for the minority spin, which add in squares. In these sums the two spins have 0.54 and 0.00 states per eV and atom. With one relaxation time, the current's spin polarisation is 100%, in favour of the majority spin.", "The remaining notes are on the crystal's structure and ground state.", "The crystal comes out as a metal with its U, which suits insulators: a U favours moments, and an order of charges or orbitals that would open a gap can be missed."]}, "run_times": {"this_property": ["r²SCAN+U single point with band energies, 3 runs (14 atoms, 8×8×8 k-mesh, spin-polarised): from 11 s (bands at 29 k-points) to 32 s (bands at 320 k-points) on 16 vCPUs (AMD EPYC), summing to 54 s.", "BoltzTraP2, band interpolation and Boltzmann transport, 2 runs (14 atoms, 6 bands): 3 s (56 irreducible k-points) and 4 s (29 irreducible k-points) on 4 vCPUs (AMD EPYC).", "Together these used 15 vCPU-minutes."]}}